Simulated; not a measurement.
{"formula": "Fe4Co5", "space_group": "I4/mmm", "property": "relaxed structure and formation energy", "method": {"name": "r²SCAN", "program": "dft", "known_error": "On magnetic metals in our tests, it missed measured formation enthalpies by 0.08 eV per atom and volumes by 2% on average. Its competing phases and elements may have used one too. Put on one zero, their energies agreed within 0.13 meV per atom in nine of ten, but about one magnetic run in fifty ended in another state."}, "notes": ["A learned potential took the relaxation's first steps, and DFT finished it. No distortion of lower symmetry was looked for, except any that an order of spins or orbitals brings, so the crystal may be unstable against one.", "The hull is built from a list of measured and predicted phases of these elements, in the same method. Most of those were relaxed by a learned potential and then loosely by DFT, which in a few left the potential's cell as it was.", "In our tests the cohesive energies of 22 transition metals missed by 0.4 eV per atom on average, and a compound carries its elements' errors in proportion.", "The states at the Fermi level are averaged over about 0.1 eV.", "A label such as Co1 counts that element's sites, in the structure's order.", "The formation energy is relative to ferromagnetic bcc Fe and ferromagnetic fcc Co (lower in r²SCAN than its usual form).", "Our list of phases has no other structure of this formula, so none was compared.", "r²SCAN puts the magnetic metals Cr, Fe and Co too low in energy beside many of their compounds, so one that has been made can seem unstable, most of all where that element is among its competing phases. In our tests, the formation energies of CoSb, Co₂P, Zr₂Co, HfCo₂, FeGe, FeSi and Cr₃Si lay about 0.1 to 0.2 eV per atom above measured ones, but those of Pt's alloys with Cr or Fe (CrPt₃, FePt, FePt₃ and Fe₃Pt) lay about as far below.", "r²SCAN can give a metal moments that are too large, or that the real one lacks, and can choose the wrong order."], "structure": {"cell": {"a": 8.501, "c": 2.83}, "sites": [["Fe", "8h", 0.335, 0.335, 0], ["Co", "2a", 0, 0, 0], ["Co", "8i", 0.3333, 0, 0]], "relaxed_in": "r²SCAN", "before_relaxation": {"source": "a calculated one from the Alexandria database", "space_group": "I4/mmm", "cell": {"a": 8.515, "c": 2.838}, "sites": [["Fe", "8h", 0.3336, 0.3336, 0], ["Co", "2a", 0, 0, 0], ["Co", "8i", 0.3317, 0, 0]]}}, "values": {"formation_energy_eV_per_atom": -0.144, "energy_above_hull_meV_per_atom": 51, "cohesive_energy_eV_per_atom": 4.84, "band_gap_eV": 0.0, "states_at_fermi_level_per_eV_per_atom": 0.6, "unenhanced_sommerfeld_coefficient_mJ_per_K2_per_mol_of_atoms": 1.42, "density_g_per_cm3": 8.41, "volume_Å3_per_atom": 11.36, "magnetic_order": "ferromagnetic", "kind_of_order_is_decided_in_this_method": true, "net_moment_μB_per_formula_unit": 20.69, "dimensions_of_bonding": 3, "is_polar": false, "nearest_neighbours_Å": {"Fe–Co": 2.44}, "neighbours": {"Fe": "8 Co (2 at 2.44, 4 at 2.45 and 2 at 2.85 Å) and 6 Fe (2 at 2.49, 2 at 2.80 and 2 at 2.83 Å)", "Co1": "8 Fe at 2.44 Å and 6 Co at 2.83 Å", "Co2": "6 Fe (4 at 2.45 and 2 at 2.85 Å) and 8 Co (4 at 2.45 and 4 at 2.83 Å)"}, "lowest_mixture_of_other_formulas": [{"formula": "Fe3Co4", "space_group": "I4/mmm", "share_of_atoms": 0.778, "formation_energy_eV_per_atom": -0.189, "structure_is_from": "Alexandria"}, {"formula": "FeCo", "space_group": "Pm-3m", "share_of_atoms": 0.222, "formation_energy_eV_per_atom": -0.219, "structure_is_from": "the Materials Project"}], "energy_above_that_mixture_meV_per_atom": 51}, "notes_on_the_results": {"notes": ["The relaxed crystal is itself among the listed phases, one from Alexandria."]}, "run_times": {"relaxation_and_ground_state": ["The learned potential PET-OMat, first guess at the structure, which DFT may not use (9 atoms): 10 s on 4 vCPUs (AMD EPYC).", "r²SCAN single point, 12 runs: from 7 s (9 atoms, 80 k-points, spin-polarised) to 65 s (36 atoms, 160 k-points, spin-polarised, light settings) on 4 vCPUs, summing to 5.5 min.", "r²SCAN single point (9 atoms, 648 k-points, spin-polarised, light settings): 11 s on 16 vCPUs (AMD EPYC).", "r²SCAN relaxation, 4 runs (spin-polarised): from 19 s (9 atoms, 375 k-points, 6 steps) to 2.5 min (36 atoms, 90 k-points, 8 steps) on 4 vCPUs, summing to 4.2 min.", "r²SCAN single point, with its SCF unconverged, 3 runs (spin-polarised, light settings): from 2.8 min (9 atoms, 648 k-points) to 6.3 min (18 atoms, 324 k-points) on 4 vCPUs, summing to 12 min.", "r²SCAN single point, 3 runs (spin-polarised, light settings): from 19 s (9 atoms, 648 k-points) to 2.0 min (18 atoms, 324 k-points) on one H100 GPU, summing to 2.8 min.", "r²SCAN single point with band energies (9 atoms, 768 k-points, bands at 230 k-points, spin-polarised): 33 s on 4 vCPUs (Intel Xeon 6975P-C).", "Together these used 92 vCPU-minutes and 2.8 min of an H100."]}}